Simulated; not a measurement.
{"formula": "MnAl2Se2S2", "space_group": "C2", "property": "surface energy and band edges", "of": {"face": "(1 1 0)", "terminations": ["Se, with Mn at 0.62 Å beneath it as cut", "S, with Al at 0.49 Å beneath it as cut"]}, "method": {"name": "r²SCAN on a slab", "program": "dft"}, "notes": ["The cut breaks 3.0 Al–Se (2.39 Å) and 3.0 Mn–S (2.43 Å) bonds per nm², for the two new faces together.", "The slab's two sides differ, so its energy and stress are their means, and any pair of numbers is in the order of the terminations.", "The slab is bare and stoichiometric. A learned potential (PET-OMat) chose its cut.", "The remaining notes are on the crystal's structure and ground state.", "r²SCAN can choose the wrong magnetic order, or give one to a crystal that really has none."], "caution": "Some of these results are doubtful; see the notes after them.", "values": {"mean_surface_energy_J_per_m2": null, "ionisation_energy_eV": null, "electron_affinity_eV": null}, "structure": {"cell": {"a": 7.838, "b": 10.487, "c": 5.538, "beta": 133.85}, "sites": [["Mn", "2a", 0, 0, 0], ["Al", "2a", 0, 0.5057, 0], ["Al", "2b", 0, 0.2635, 0.5], ["Se", "4c", 0.2343, 0.6416, 0.4818], ["S", "4c", 0.2249, 0.3796, 0.9786]], "relaxed_in": "r²SCAN", "starting_structure": "a calculated one from the Open Quantum Materials Database", "slab": {"atoms": 42, "thickness_A": 29.9, "surface_cell": {"a": 5.54, "b": 6.55, "gamma": 114.5}}}, "ground_state": {"method": "r²SCAN", "program": "dft", "energy_above_hull_meV_per_atom": 5, "magnetic_order": "antiferromagnetic"}, "notes_on_the_results": {"notes": ["As cut, the slab has an electric field inside, from a polar cut or from charge that passes between its sides, and it wasn't relaxed. Another termination of this face needn't have one. Such a field tilts a slab's levels, and makes its energy depend on its thickness. So its figures are unreliable, and none is given as a value.", "The remaining notes are on the crystal's structure and ground state.", "Without a U, the gap in r²SCAN of a compound with moments on an open d shell can be several times too narrow."], "on_the_method": {"known_error": "None applies, since it gives no value."}}, "run_times": {"this_property": ["The learned potential PET-OMat, first guess at the structure, which DFT may not use (14 atoms): 11 s on 4 vCPUs (AMD EPYC).", "The learned potential PET-OMat, screening and relaxations of candidate slabs, 6 runs (at most 96 atoms): from 89 s (1 face) to 4.8 min (14 faces) on 16 vCPUs (AMD EPYC), summing to 14 min.", "r²SCAN single point, 29 runs (spin-polarised): from 9 s (14 atoms, 40 k-points) to 9.8 min (70 atoms, 45 k-points, cell with vacuum) on 16 vCPUs (AMD EPYC), summing to 67 min.", "r²SCAN relaxation in a fixed cell, 4 runs (spin-polarised, cell with vacuum): from 99 s (84 atoms, 2 k-points, 6 steps) to 3.6 min (84 atoms, 4 k-points, 8 steps) on 16 vCPUs (AMD EPYC), summing to 9.8 min.", "r²SCAN single point with band energies, 2 runs (bands at 14 k-points, spin-polarised, cell with vacuum): 6.2 min (84 atoms, 9 k-points) and 8.7 min (126 atoms, 4 k-points) on 16 vCPUs (AMD EPYC).", "r²SCAN single point with band energies (14 atoms, 24 k-points, bands at 1 k-point, spin-polarised): 13 s on 4 vCPUs (AMD EPYC).", "HSE06 single point with band energies (14 atoms, 24 k-points, bands at 5 k-points, spin-polarised): 49 s on 16 vCPUs (AMD EPYC).", "HSE06 single point, 2 runs (spin-polarised, cell with vacuum): 5.5 min (56 atoms, 4 k-points) and 6.7 min (84 atoms, 2 k-points) on 16 vCPUs (AMD EPYC).", "Together these used 31 vCPU-hours.", "These runs were for 7 cuts of its faces together."]}}